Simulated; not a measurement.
{"series": "Mo adatoms on W(110), under strain", "what_changes": "the biaxial strain", "about": "These values are gathered from the members' own records, and the series may have further members that aren't given here. A pair of members is compared in the methods that have both. The methods disagree on it if two put it in opposite orders, each by more than any stated margin, and it's otherwise too close to tell if one is within that margin. Signs are counted likewise. A percentage is null where the mean size is within the margin. Agreement between methods doesn't show that they're right.", "quantities": [{"quantity": "barrier for hopping, in the easiest direction, in eV", "methods_and_checks": [{"for": ["3% of biaxial compression", "1.5% of biaxial compression", "1.5% of biaxial tension", "3% of biaxial tension"], "about": "Plane-wave PAW in the DFT code. Sites and paths were searched on a learned potential that was corrected to each member's first method, and were converged in every semilocal one, while any hybrid's values are single points. A barrier for hopping is the highest saddle on the lowest route that was found from the adatom's lowest site to a copy of it, less that site's energy. On flat faces, mostly of metals, r²SCAN+rVV10's barriers have a median error of 26% against 87 measurements, which misses our mark of 20%. No strained, capped, alloyed or partly covered metal was among them."}, {"for": ["no strain"], "about": "Plane-wave PAW in the DFT code. Sites and paths were searched on a learned potential that was corrected to each member's first method, and were converged in every semilocal one, while any hybrid's values are single points. A barrier for hopping is the highest saddle on the lowest route that was found from the adatom's lowest site to a copy of it, less that site's energy. On flat faces, mostly of metals, r²SCAN+rVV10's barriers have a median error of 26% against 87 measurements, which misses our mark of 20%."}], "members": [{"member": "3% of biaxial compression", "r²SCAN+rVV10": 0.791, "PBEsol": 0.786, "RPBE": 0.753}, {"member": "1.5% of biaxial compression", "r²SCAN+rVV10": 0.801, "PBEsol": 0.799, "RPBE": 0.763}, {"member": "no strain", "r²SCAN+rVV10": 0.815, "PBEsol": 0.813, "RPBE": 0.777}, {"member": "1.5% of biaxial tension", "r²SCAN+rVV10": 0.832, "PBEsol": 0.833, "RPBE": 0.794}, {"member": "3% of biaxial tension", "r²SCAN+rVV10": 0.852, "PBEsol": 0.861, "RPBE": 0.816}], "agreement": {"margin": 0.02, "all methods": {"on_each_member's_sign": {"agree": 5, "disagree": 0}, "on_each_pair's_order": {"agree": 6, "disagree": 0, "too_close_to_tell": 4}}, "PBEsol against r²SCAN+rVV10": {"on_each_member's_sign": {"agree": 5, "disagree": 0}, "on_each_pair's_order": {"agree": 6, "disagree": 0, "too_close_to_tell": 4}, "mean_difference": 0.0002, "mean_absolute_difference_as_percent_of_the_mean_size": 0.5, "mean_absolute_difference_in_changes_between_members_as_percent_of_their_mean_size": 20.3}, "RPBE against r²SCAN+rVV10": {"on_each_member's_sign": {"agree": 5, "disagree": 0}, "on_each_pair's_order": {"agree": 6, "disagree": 0, "too_close_to_tell": 4}, "mean_difference": -0.0376, "mean_absolute_difference_as_percent_of_the_mean_size": 4.6, "mean_absolute_difference_in_changes_between_members_as_percent_of_their_mean_size": 2.6}}}, {"quantity": "adsorption energy, in eV", "methods_and_checks": ["Plane-wave PAW in the DFT code. Sites and paths were searched on a learned potential that was corrected to each member's first method, and were converged in every semilocal one, while any hybrid's values are single points. An adsorption energy is from the clean slab and the free atom, and is negative where the atom binds. Against 26 measured adsorption energies of metal atoms, nearly all on metals, r²SCAN+rVV10's median error is 26% (0.53 eV; always guessing the measured median gives 15%), and it binds too strongly in 21. That misses our mark of 10%."], "members": [{"member": "3% of biaxial compression", "r²SCAN+rVV10": -5.125, "PBEsol": -6.083, "RPBE": -4.956}, {"member": "1.5% of biaxial compression", "r²SCAN+rVV10": -5.243, "PBEsol": -6.193, "RPBE": -5.049}, {"member": "no strain", "r²SCAN+rVV10": -5.324, "PBEsol": -6.302, "RPBE": -5.134}, {"member": "1.5% of biaxial tension", "r²SCAN+rVV10": -5.402, "PBEsol": -6.393, "RPBE": -5.214}, {"member": "3% of biaxial tension", "r²SCAN+rVV10": -5.46, "PBEsol": -6.453, "RPBE": -5.263}], "agreement": {"margin": 0.02, "all methods": {"on_each_member's_sign": {"agree": 5, "disagree": 0}, "on_each_pair's_order": {"agree": 10, "disagree": 0}}, "PBEsol against r²SCAN+rVV10": {"on_each_member's_sign": {"agree": 5, "disagree": 0}, "on_each_pair's_order": {"agree": 10, "disagree": 0}, "mean_difference": -0.974, "mean_absolute_difference_as_percent_of_the_mean_size": 18.3, "mean_absolute_difference_in_changes_between_members_as_percent_of_their_mean_size": 14.4}, "RPBE against r²SCAN+rVV10": {"on_each_member's_sign": {"agree": 5, "disagree": 0}, "on_each_pair's_order": {"agree": 10, "disagree": 0}, "mean_difference": 0.188, "mean_absolute_difference_as_percent_of_the_mean_size": 3.5, "mean_absolute_difference_in_changes_between_members_as_percent_of_their_mean_size": 7.5}}}]}